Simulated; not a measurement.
{"formula": "SrSn4Te5", "space_group": "Immm", "property": "phonon spectrum", "method": {"name": "harmonic phonons by finite displacements in r²SCAN+rVV10", "program": "Our DFT code for the forces and phonopy 4.13 for the interpolation, with our own scripts for the force constants and sums", "known_error": "In our tests of r²SCAN, 11 of 136 crystals with a measured structure had an imaginary mode, and in 7 crystals whose lowest mode was at 20i to 73i cm⁻¹, VASP's lay within 9 cm⁻¹ of it."}, "notes": ["The force constants are from frozen waves at 5 distinct wavevectors, on a superlattice that is at least 9 Å across.", "The LO–TO splitting is from Born charges and ε∞ found by perturbation theory in our DFT code with r²SCAN.", "The optical frequencies at Γ are without the shift of the longitudinal modes.", "The zone's boundary is listed only where a wave doubles the cell.", "The dispersion's lines are in the reciprocal axes of the conventional cell, and run from Γ up to the wave that doubles the primitive cell. A point with * is interpolated, which is least sure for the lowest branches, and can make a real mode imaginary. At ζ = 0 the longitudinal modes have their shift for that direction. On a superlattice under 10 Å across, a low mode with * can be off by half or more, as one was in our test of HfVGe.", "A negative frequency is an imaginary one.", "Wavevectors q are in the reciprocal axes of the conventional cell.", "The values leave out spin–orbit coupling.", "The remaining notes are on the crystal's structure and ground state.", "The ground state's two gaps alone don't show whether spin–orbit coupling has inverted the bands.", "Without spin–orbit coupling, a narrow gap in r²SCAN+rVV10 of a compound of Sb, Te, Hg or Tl can be too wide as well as too narrow.", "With spin–orbit coupling a gap in r²SCAN+rVV10 is usually too narrow, unless the bands are inverted, so it needn't be nearer the real one than the gap without."], "caution": "Some of these results are doubtful; see the notes after them.", "values": {"has_imaginary_modes": true, "most_imaginary_frequency_cm-1": -32, "most_imaginary_at": "Γ", "highest_frequency_cm-1": 169, "optical_frequencies_at_gamma_cm-1": [-32, -10, 33, 34, 35, 43, 44, 50, 50, 51, 59, 61, 61, 64, 64, 66, 83, 86, 92, 93, 98, 101, 117, 120, 129, 134, 167], "highest_longitudinal_frequency_at_gamma_cm-1": 169, "frequencies_at_zone_boundary_cm-1": {"q = (0, 0, 1)": [-30, 13, 18, 26, 30, 31, 39, 42, 43, 44, 48, 49, 51, 53, 61, 64, 64, 72, 75, 81, 88, 96, 98, 100, 111, 114, 120, 137, 144, 167], "q = (1/2, 0, 1/2)": [20, 28, 31, 37, 40, 41, 43, 44, 44, 46, 53, 58, 58, 59, 62, 65, 66, 67, 75, 86, 90, 91, 93, 94, 101, 108, 114, 126, 133, 167], "q = (0, 1/2, 1/2)": [33, 37, 38, 40, 50, 56, 56, 58, 63, 67, 70, 72, 84, 88, 88, 90, 90, 93, 94, 99, 99, 100, 108, 108, 121, 121, 123, 134, 137, 144], "q = (1/2, 1/2, 0)": [43, 47, 51, 57, 61, 62, 63, 64, 66, 68, 70, 74, 83, 88, 88, 89, 91, 94, 94, 96, 98, 98, 100, 105, 117, 118, 123, 126, 137, 139]}, "dispersion_cm-1": {"(ζ, 0, 0)": {"ζ = 0": [-32, 0, 0, 0, 33, 34, 35, 43, 44, 50, 50, 50, 59, 61, 61, 64, 64, 66, 83, 86, 88, 93, 98, 101, 110, 117, 129, 134, 137, 167], "ζ = 1/2*": [20, 28, 32, 38, 39, 42, 42, 44, 44, 51, 54, 57, 58, 59, 59, 63, 66, 66, 79, 80, 88, 90, 97, 98, 100, 106, 115, 126, 133, 167], "ζ = 1": [-30, 13, 18, 26, 30, 31, 39, 42, 43, 44, 48, 49, 51, 53, 61, 64, 64, 72, 75, 81, 88, 96, 98, 100, 111, 114, 120, 137, 144, 167]}, "(0, ζ, 0)": {"ζ = 0": [-10, 0, 0, 0, 33, 34, 35, 43, 44, 49, 50, 51, 59, 60, 61, 64, 64, 66, 83, 86, 92, 93, 98, 101, 111, 117, 120, 129, 134, 169], "ζ = 1/2*": [32, 32, 43, 43, 52, 52, 53, 62, 66, 70, 71, 72, 78, 82, 89, 92, 93, 93, 96, 99, 99, 100, 101, 112, 119, 121, 126, 133, 137, 143], "ζ = 1": [-30, 13, 18, 26, 30, 31, 39, 42, 43, 44, 48, 49, 51, 53, 61, 64, 64, 72, 75, 81, 88, 96, 98, 100, 111, 114, 120, 137, 144, 167]}, "(0, 0, ζ)": {"ζ = 0": [-32, -10, 0, 0, 0, 33, 34, 35, 43, 44, 50, 51, 59, 61, 61, 64, 64, 66, 83, 86, 92, 92, 98, 101, 106, 120, 128, 129, 144, 167], "ζ = 1/2*": [-31, 8, 14, 25, 26, 32, 32, 41, 43, 43, 46, 50, 52, 55, 61, 64, 64, 72, 82, 86, 89, 90, 97, 101, 110, 120, 120, 135, 144, 167], "ζ = 1": [-30, 13, 18, 26, 30, 31, 39, 42, 43, 44, 48, 49, 51, 53, 61, 64, 64, 72, 75, 81, 88, 96, 98, 100, 111, 114, 120, 137, 144, 167]}}, "density_of_states": {"bin_width_cm-1": 10, "percent_of_modes": [0, 0, 2, 4, 10, 14, 13, 8, 12, 13, 5, 5, 5, 4, 1, 1, 2], "percent_imaginary": 0.3}, "mean_frequency_cm-1": null, "zero_point_energy_meV_per_atom": null, "vibrational_entropy_J_per_K_mol_atoms": null, "isochoric_heat_capacity_J_per_K_mol_atoms": null}, "structure": {"cell": {"a": 4.526, "b": 6.401, "c": 22.737}, "sites": [["Sr", "2a", 0, 0, 0], ["Sn", "4i", 0, 0, 0.2024], ["Sn", "4i", 0, 0, 0.3989], ["Te", "2d", 0.5, 0, 0.5], ["Te", "4j", 0.5, 0, 0.1054], ["Te", "4j", 0.5, 0, 0.3013]], "relaxed_in": "r²SCAN+rVV10", "starting_structure": "a calculated one from the Alexandria database"}, "ground_state": {"method": "r²SCAN+rVV10", "program": "our DFT code", "energy_above_hull_meV_per_atom": 28, "magnetic_order": "none"}, "notes_on_the_results": {"notes": ["There are imaginary modes at 2 of the 5 wavevectors that were calculated. The lowest calculated mode is 32i cm⁻¹ at Γ. It has 54% of its kinetic energy on Sn and 46% on Te, and moves the atoms mostly along b. Sn moves furthest. So the crystal would distort at 0 K, unless zero-point motion prevents it. Heat can make such a structure stable, which harmonic phonons can't show.", "The sums over the modes don't count as values, since they need every mode to be real. With every imaginary mode, which is 0.3% of all, taken as a real one of the same size, the sums over the zone give a mean frequency of 80 cm⁻¹, a zero-point energy of 14.8 meV per atom, and at 298 K an entropy of 51.0 and a heat capacity of 24.6 J/(K·mol of atoms)."]}, "run_times": {"this_property": ["Our DFT code, r²SCAN+rVV10 single point (10 atoms, 200 k-points): 31 s on 4 vCPUs (AMD EPYC).", "Our DFT code, r²SCAN+rVV10 single point, 48 runs: from 14 s (10 atoms, 200 k-points) to 78 s (20 atoms, 100 k-points) on 16 vCPUs (AMD EPYC), summing to 41 min.", "Our DFT code, r²SCAN DFPT permittivity and Born charges with their ground state (10 atoms, 120 k-points, 540-point k-mesh for the density and further k-points of its own for the field's response): 3.3 min on 16 vCPUs (AMD EPYC).", "phonopy, phonon spectrum and thermal properties from given force constants (10 atoms): 3 s on 4 vCPUs (AMD EPYC).", "phonopy, phonon density of states from given force constants (10 atoms): 2 s on 4 vCPUs (AMD EPYC).", "phonopy, phonon dispersion from given force constants (10 atoms): 2 s on 4 vCPUs (AMD EPYC).", "Together these used 12 vCPU-hours."]}}